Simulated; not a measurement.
{"formula": "ZrCrB", "space_group": "P4/nmm", "property": "electric field gradients and quadrupole couplings", "method": {"name": "r²SCAN", "program": "dft", "known_error": "In our tests on 74 crystals, none a known magnet or with a U, 83 quadrupole couplings lay typically 10% from the measured ones, but small ones can be far off, and in four salts with nearly degenerate d orbitals Fe's Mössbauer splittings were mostly 1.6 to 3 times too large."}, "notes": ["The gradients are for atoms at rest. Vzz is the tensor's principal value of largest size. A coupling is the size of eQVzz/h, for the isotope's tabulated quadrupole moment Q (Stone, IAEA, INDC(NDS)-0833, 2021).", "The gradients are those of the magnetic state, whose order, uneven filling of the orbitals or slight distortion can give a site a gradient or an asymmetry that the structure's symmetry forbids. Where it makes a site's atoms differ, the largest is given. An NQR line leaves out the hyperfine field of that order, which would split it.", "The remaining notes are on the crystal's structure and ground state.", "r²SCAN puts the magnetic metals Cr, Fe and Co too low in energy beside many of their compounds, so one that has been made can seem unstable, most of all where that element is among its competing phases."], "caution": "Some of these results are doubtful; see the notes after them.", "structure": {"origin_choice": 2, "cell": {"a": 3.372, "c": 6.779}, "sites": [["Zr", "2c", 0.25, 0.25, 0.3521], ["Cr", "2a", 0.75, 0.25, 0], ["B", "2c", 0.25, 0.25, 0.7784]], "relaxed_in": "r²SCAN", "starting_structure": "a calculated one from the Alexandria database"}, "values": {"sites": {"Zr": {"Vzz_1e21_V_per_m2": 0.58, "asymmetry": 0.0, "isotope": "91Zr", "quadrupole_coupling_size_MHz": 2.47, "highest_NQR_line_MHz": 0.742}, "Cr": {"Vzz_1e21_V_per_m2": -2.15, "asymmetry": 0.0, "isotope": "53Cr", "quadrupole_coupling_size_MHz": 7.81, "highest_NQR_line_MHz": 3.9}, "B": {"Vzz_1e21_V_per_m2": -0.07, "asymmetry": 0.0, "Vzz_axis": "along c", "isotope": "11B", "quadrupole_coupling_size_MHz": 0.066, "highest_NQR_line_MHz": 0.033}}}, "ground_state": {"method": "r²SCAN", "program": "dft", "energy_above_hull_meV_per_atom": 136, "magnetic_order": "antiferromagnetic", "kind_of_order_is_decided_in_this_method": false}, "notes_on_the_results": {"notes": ["By Löwdin's projections, B's p orbital along the axis of Vzz holds 0.97 electrons, and the two across it 0.90 each on average. These counts move charge from anions to cations, so they compare only between sites with like neighbours, and to about 0.03 electron. In our tests an imbalance of under 0.2 electron followed the gradient poorly.", "At Zr and Cr, a coarser mesh of k-points may change the gradient by up to a quarter, or by 0.04 × 10²¹ V/m² where it is small.", "The remaining notes are on the crystal's structure and ground state.", "The magnetic order is undecided, since the lowest states are too close to rank with confidence. DFT often gives a metal weak moments that the real one lacks, so this one's may not be real."]}, "run_times": {"this_property": ["r²SCAN single point with electric field gradients, 2 runs (6 atoms, spin-polarised): 24 s (2,352 k-points) and 89 s (5,202 k-points) on 16 vCPUs (AMD EPYC).", "r²SCAN single point (6 atoms, 1,152 k-points, spin-polarised): 2.1 min on 4 vCPUs (Intel Xeon).", "Together these used 39 vCPU-minutes."]}}